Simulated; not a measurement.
{"material": "amorphous Ge₂₆Se₅₂Te₂₂", "nominal_atomic_percent": {"Ge": 26.0, "Se": 52.0, "Te": 22.0}, "how_its_cells_were_made": "A learned potential (a NEP) cooled 6 melts of about 100 atoms (starting temperature 1200 K) at 0.7 K/ps, under 0.3 GPa, and another, PET-MAD, annealed them. VASP, in r²SCAN+rVV10 without spin, then relaxed each glass's atoms and volume at 0 K. The melts were cooled under a load, which was chosen to bring six trial glasses near their measured densities. So fast a quench leaves more disorder than a real glass has, and the composition may really crystallise or unmix.", "cell": "Number 2 of 6. One cell's values scatter about the glass's.", "atoms_in_the_cell": {"Ge": 26, "Se": 52, "Te": 22}, "structure": {"method": "A learned potential's quench, last relaxed in r²SCAN+rVV10 by our DFT code.", "cubic_cell_side_angstrom": 14.782, "positions_angstrom": {"Ge": [[5.24, 4.43, 12.05], [12.18, 9.85, 10.3], [0.85, 4.95, 8.47], [4.42, 4.52, 1.92], [13.95, 4.26, 13.03], [8.27, 4.25, 10.29], [1.25, 1.96, 7.77], [10.71, 10.99, 12.8], [14.11, 14.45, 3.94], [7.7, 1.88, 3.34], [11.61, 9.06, 8.04], [1.36, 11.63, 3.64], [6.33, 7.23, 10.2], [8.36, 7.92, 7.5], [2.22, 4.55, 13.77], [3.77, 9.81, 4.46], [11.5, 1.2, 3.46], [0.48, 1.21, 12.8], [14.61, 7.82, 8.89], [9.53, 9.92, 4.87], [1.3, 13.58, 9.58], [10.12, 10.38, 1.38], [0.77, 13.93, 0.84], [2.52, 13.19, 12.34], [8.52, 1.05, 11.86], [6.48, 2.43, 14.68]], "Se": [[11.87, 2.77, 1.72], [13.77, 14.77, 14.38], [6.01, 9.54, 10.14], [8.3, 6.45, 11.24], [8.94, 3.93, 7.98], [1.22, 0.5, 2.72], [12.04, 5.36, 13.89], [6.81, 4.62, 13.83], [14.5, 0.31, 8.56], [4.54, 2.21, 1.3], [13.33, 2.45, 11.71], [3.57, 11.09, 11.99], [8.48, 2.02, 1.11], [11.31, 9.76, 3.33], [0.88, 5.77, 12.26], [0.22, 12.79, 5.36], [10.46, 10.82, 6.91], [2.9, 14.04, 14.52], [0.21, 11.71, 1.58], [11.93, 11.19, 0.04], [6.1, 3.34, 10.15], [4.94, 8.12, 3.27], [3.73, 11.97, 3.39], [12.2, 13.84, 2.67], [9.67, 3.11, 11.83], [0.22, 13.12, 11.68], [6.53, 6.47, 7.93], [2.94, 4.71, 3.79], [6.66, 5.21, 2.37], [8.21, 0.35, 9.56], [0.26, 3.74, 6.51], [4.68, 9.83, 6.67], [0.52, 3.23, 0.02], [1.42, 9.42, 4.47], [2.13, 3.27, 9.55], [13.12, 1.36, 5.23], [3.48, 6.03, 0.32], [1.97, 7.05, 8.28], [4.38, 6.52, 11.33], [3.33, 14.49, 10.46], [3.53, 2.94, 12.65], [6.8, 3.92, 4.31], [10.46, 7.0, 8.18], [10.82, 8.78, 11.95], [13.69, 8.85, 6.96], [14.5, 9.35, 10.67], [9.51, 1.19, 4.73], [6.35, 0.8, 12.95], [14.67, 6.28, 1.89], [8.46, 7.83, 5.14], [13.57, 5.73, 9.42], [1.65, 11.59, 8.37]], "Te": [[13.14, 7.38, 0.17], [7.69, 11.66, 4.42], [5.35, 10.58, 0.69], [11.69, 12.35, 10.84], [11.99, 5.08, 4.97], [10.24, 14.47, 13.2], [8.46, 12.24, 13.29], [3.94, 12.19, 7.26], [13.88, 6.98, 4.19], [10.59, 0.28, 8.8], [7.11, 9.27, 13.71], [6.65, 14.35, 6.23], [11.22, 2.98, 8.28], [8.3, 12.25, 1.71], [4.34, 6.4, 5.08], [2.86, 0.52, 6.36], [9.03, 8.16, 0.56], [5.86, 0.03, 3.62], [5.2, 1.72, 7.23], [3.1, 9.77, 14.09], [10.54, 4.71, 2.74], [8.07, 10.25, 8.67]]}}, "density": {"method": "The volume that VASP's r²SCAN+rVV10 gave after the learned potential's quench.", "known_error": "It was about 4% under the measured density in 32 chalcogenide glasses and films.", "g_per_cm3": 4.53}, "thermal_conductivity": {"method": "Calculated by the harmonic theory of Allen and Feldman, in r²SCAN+rVV10 without spin, by our plane-wave PAW DFT code. That relaxed the cell's atoms again at its volume, to 0.003 eV/Å, and found its force constants by perturbation theory, at 300 eV and Γ. They were interpolated to 4×4×4 wavevectors, with the long-ranged forces of the Born charges. A mode's diffusivity sums its couplings to the others by the heat flux, and we gave that sum's delta function a Gaussian's standard deviation of 0.36 meV, which is four spacings of the lower half of the modes. The modes have Bose–Einstein statistics, and the structure is frozen at every temperature. Anharmonicity, the long free paths of sound waves, any electrons' heat and a film's interfaces are left out.", "known_error": "It usually reads low, and it failed its check on changes. For about 35 chalcogenide glasses and films at room temperature, it gave a median of about 0.75 of the measured value, and 0.6 to 1.15 for eight in ten. Most bulk selenides read about 0.7, as did Ge₂Sb₂Te₅, the best-measured film, while one laboratory's films and two Te-rich glasses mostly read high. It followed the changes among bulk Ge–Ga–Se glasses, but among like tellurides it did worse than assuming none. Other temperatures are unchecked, and many such glasses soften or crystallise below 600 K.", "at_300_k_w_per_m_k": 0.121, "along_x_y_and_z_at_300_k_w_per_m_k": [0.107, 0.116, 0.139], "by_temperature_w_per_m_k": {"100 K": 0.109, "150 K": 0.115, "200 K": 0.118, "250 K": 0.12, "300 K": 0.121, "400 K": 0.122, "500 K": 0.122, "600 K": 0.122}}, "dielectric_response": {"method": "Perturbation theory in r²SCAN+rVV10 by our DFT code, on one shifted k-point, with the ions' part from the harmonic modes at Γ. One soft mode can dominate that part in a cell.", "known_error": "These weren't checked against measurements, and defect levels in a quenched cell's gap can inflate them. In 99 chalcogenide cells the electronic constant was a median 6% above that of a method in VASP, and the static one 9%.", "electronic_dielectric_constant": 7.28, "static_dielectric_constant": 10.2, "mean_born_charges_e": {"Ge": 2.31, "Se": -1.19, "Te": 0.08}}, "run_times": ["r²SCAN+rVV10 relaxation, perturbation theory with a field and Allen–Feldman sums in our DFT code (100 atoms): 1,235 s on 16 vCPUs (AMD EPYC)."]}